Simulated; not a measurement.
{"formula": "CsRh3S5", "space_group": "C2/m", "property": "spin–orbit splittings at the band edges", "method": {"name": "r²SCAN with spin–orbit coupling", "program": "dft", "known_error": "In our tests on 11 semiconductors with no atom heavier than tellurium, r²SCAN's split-off energies were typically 5% under the measured ones (in Carrier and Wei, arXiv:cond-mat/0403409), while its gaps are usually too narrow, and its spin splittings have had only one test against measurement (Sakano et al., arXiv:1205.3005)."}, "notes": ["The bands, and so the gap, were made self-consistent with spin–orbit coupling, with no atom moved.", "The crystal has an inversion, which with time reversal keeps every level twofold, so no band's spins are split.", "Coordinates of k are in the reciprocal axes of the conventional cell."], "caution": "The crystal's structure or ground state is in some doubt; see the notes after the results.", "values": {"r²SCAN_gap_without_the_coupling_eV": 0.27, "r²SCAN_gap_with_the_coupling_eV": 0.27, "valence_top_at": "near k = (0.21, 0.13, 0.42)", "conduction_bottom_at": "near k = (0, 0.39, 0.5)", "valence_spin_splitting_meV": 0, "valence_spin_splitting_coefficient_α_eV_Å": 0, "conduction_spin_splitting_meV": 0, "conduction_spin_splitting_coefficient_α_eV_Å": 0}, "structure": {"cell": {"a": 19.404, "b": 3.573, "c": 12.285, "beta": 122.77}, "sites": [["Cs", "4i", 0.2464, 0, 0.3367], ["Rh", "2a", 0, 0, 0], ["Rh", "2c", 0, 0, 0.5], ["Rh", "4i", 0.3376, 0, 0.1121], ["Rh", "4i", 0.4853, 0, 0.7327], ["S", "4i", 0.0728, 0, 0.8926], ["S", "4i", 0.0837, 0, 0.4082], ["S", "4i", 0.2416, 0, 0.8904], ["S", "4i", 0.4236, 0, 0.8548], ["S", "4i", 0.4307, 0, 0.3522]], "relaxed_in": "r²SCAN", "starting_structure": "a guess, made by putting other elements into another crystal's structure, and relaxing or resizing it with learned potentials"}, "ground_state": {"method": "r²SCAN", "program": "dft", "energy_above_hull_meV_per_atom": 0, "magnetic_order": "none"}, "notes_on_the_results": {"notes": ["Without the coupling, neither edge is a threefold level that lies clear of the other bands, so no split-off energy is given.", "The remaining notes are on the crystal's structure and ground state.", "In r²SCAN, a gap as narrow as this crystal's is often half the real one, or less."]}, "run_times": {"this_property": ["r²SCAN+SOC single point with band energies (18 atoms, 48 k-points, with a search for the band edges over many further k-points): 59 s on 16 vCPUs (Intel Xeon)."]}}